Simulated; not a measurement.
{"reaction": "[B(NHtBu)3]2 → 2 B(NHtBu)3", "what": "Splitting the dimer of tris(tert-butylamino)borane, in the gas", "ligands": {"NHtBu": "tert-butylamido"}, "about": "Each species is calculated as one uncharged molecule in vacuum, in its lowest form found, whatever its form in a real solid, liquid or vapour. Molecules are chosen to fill series, and some have never been made.", "series": ["Splitting the dimer of M(NHtBu)3, in the gas", "Splitting the dimer of BZ3, in the gas"], "method": {"program": "The DFT code, in Gaussian basis sets, with all electrons and scalar relativity (X2C).", "structures": "Shapes, conformers and spins were searched with the learned potential OrbMol-v2. The lowest few of each spin were then relaxed in PBE0-D3(BJ), which also gave the harmonic vibrations. That used x2c-TZVPPall on C and H, and the energies' basis on other atoms.", "energies": "Single points on those structures, each with a search for lower electronic states, in x2c-TZVPPall (quadruple zeta from K on) with added diffuse functions, and with no counterpoise correction. Open shells are unrestricted, and so is a singlet where that lowers it. Each species has the spin that is lowest in ωB97M-V, which is the main method. ωB97M(2) is a double hybrid.", "thermal_terms": "An ideal gas at 1 bar, of rigid rotors with PBE0-D3(BJ)'s unscaled harmonic vibrations. The entropy of modes under about 100 cm⁻¹ is damped by Grimme's formula. Only one conformer counts, so entropies and free energies of floppy molecules are rough. All the methods share these terms, and the spin–orbit shift.", "charges_and_bond_orders": "Intrinsic charges and spin populations come from the DFT code's own form of intrinsic atomic orbitals, and bond orders are Wiberg–Mayer indices in similar orbitals.", "spin_orbit_coupling": "Only degenerate radicals' first-order lowering is counted, from their PBE0 orbitals, or for a free atom from the DFT code's built-in PBE atom."}, "check_against_measurements": "This reaction counts as unchecked, as the check had too few cases like it. On 20 measured enthalpies of splitting dimers (halides of Li, Na, K, Al, Ga, In, Sn and Fe, and Al2Me6), ωB97M-V is off by a mean of 5 kJ/mol (3.1%), and passes the marks that were set beforehand.", "check_of_the_search": "Of 139 random reactions that were searched again, with 2.5 times the effort and other random starts, 0 of 263 species and 2 of 32 saddles came out over 4 kJ/mol lower. The largest fall in a barrier was 41 kJ/mol (13%). The reaction enthalpies moved by a mean of 0.1 kJ/mol (0.04%). That leaves out 1 whose repeat hadn't ended.", "doubts": ["Some of these results are doubtful; see the notes after them."], "products_less_reactants": {"enthalpy_at_298_K_kJ_per_mol": {"ωB97M-V": 35.7, "PBE0-D3(BJ)": 30.4, "r²SCAN-D4": 29.2, "ωB97M(2)": 27.6}, "agreement": "The 4 values agree on its sign. They span 8 kJ/mol, or 23% of ωB97M-V's.", "its_parts_kJ_per_mol": {"ωB97M-V electronic energy": 39.8, "spin–orbit shift": 0.0, "PBE0-D3(BJ) zero-point energy": -0.9, "heating to 298 K": -3.2}, "PBE0-D3(BJ)_entropy_at_298_K_J_per_mol_K": 202, "ωB97M-V_Gibbs_energy_at_1_bar_kJ_per_mol": {"298 K": -25, "500 K": -71, "700 K": -117}, "D3(BJ)_dispersion's_part_of_PBE0's_value_kJ_per_mol": 48.8}, "ceilings_on_the_rate": {"method": "A rough ceiling, as no path was searched: the equilibrium constant, times the rate at which the two products would rejoin if every collision of hard spheres 5 Å across did so, and at most kT/h. A barrier to rejoining, a change of spin or the need to line up makes the real rate lower, perhaps by powers of ten. It's the forward rate alone, in the high-pressure limit, so a small molecule at a reactor's pressure can be far slower, and a surface far faster. The rates aren't checked against measurements, and an error of 10 kJ/mol changes one 8-fold at 300 °C. The methods share their entropies, whose error can be tenfold too, and isn't in the spread.", "200 °C": "In every method it's at the cap that kT/h sets, 10^13.0 per s, so the energies don't limit it.", "300 °C": "In every method it's at the cap that kT/h sets, 10^13.1 per s, so the energies don't limit it.", "400 °C": "In every method it's at the cap that kT/h sets, 10^13.1 per s, so the energies don't limit it."}, "species": [{"species": "[B(NHtBu)3]2", "name": "tris(tert-butylamino)borane dimer", "formula": "C24H60B2N6", "spin": "singlet", "starts_relaxed": {"by the learned potential": 80, "by DFT, until clearly higher": 2}, "in_PBE0-D3(BJ)": {"bonds_to_the_centre": [{"ligand": "NHtBu", "count": 6, "distances_Å": {"B–N": 1.432}, "bond_order": 1.14, "relaxed_force_constant_N_per_m": 530, "ligand's_intrinsic_charge_e": -0.12}], "angles_degrees": {"N–B–N": [120]}, "distance_between_the_centres_Å": 3.932, "bond_order_between_the_centres": 0.0, "centre's_charge_e": {"intrinsic": 0.37, "Bader": 2.26}, "dipole_moment_D": 0.0, "highest_filled_level_eV": -5.92, "orbital_gap_eV": 5.62, "zero_point_energy_kJ_per_mol": 2214.5, "entropy_at_298_K_J_per_mol_K": 1009, "strongest_harmonic_infrared_bands_[cm⁻¹,km/mol]": [[1330, 454], [1532, 1083], [3042, 300], [3117, 279], [3129, 424]], "atoms_Å": "B 0.000 0.000 0.000; C -3.259 0.925 -1.718; C -2.207 -0.142 -1.432; C -2.926 -1.408 -0.958; C -1.443 -0.434 -2.721; N -1.314 0.393 -0.413; H -2.786 1.841 -2.080; H -3.823 1.163 -0.812; H -3.968 0.584 -2.474; H -3.485 -1.204 -0.043; H -2.225 -2.217 -0.746; H -3.627 -1.768 -1.715; H -0.663 -1.177 -2.557; H -2.121 -0.807 -3.492; H -0.966 0.477 -3.088; H -1.704 1.186 0.061; C 2.263 2.833 1.134; C 0.893 2.401 0.618; C -0.177 3.020 1.521; C 0.724 2.914 -0.811; N 0.859 0.945 0.649; H 2.353 3.920 1.140; H 2.419 2.476 2.155; H 3.055 2.427 0.501; H -0.054 2.666 2.546; H -0.105 4.110 1.523; H -1.184 2.756 1.196; H 0.780 4.005 -0.835; H -0.234 2.607 -1.228; H 1.512 2.512 -1.449; H 1.584 0.556 1.222; C 2.448 -2.098 1.034; C 1.785 -1.909 -0.333; C 2.669 -1.033 -1.218; C 1.643 -3.279 -0.988; N 0.448 -1.343 -0.218; H 3.430 -2.568 0.932; H 2.589 -1.148 1.551; H 1.828 -2.733 1.669; H 2.778 -0.033 -0.798; H 2.223 -0.932 -2.210; H 3.661 -1.474 -1.327; H 2.615 -3.763 -1.100; H 1.010 -3.932 -0.381; H 1.191 -3.184 -1.978; H -0.272 -2.032 -0.332; B -1.436 -1.070 3.500; C 1.825 -1.996 5.214; C 0.772 -0.929 4.931; C 1.490 0.340 4.461; C 0.007 -0.641 6.221; N -0.121 -1.461 3.911; H 1.352 -2.913 5.573; H 2.389 -2.230 4.307; H 2.533 -1.656 5.972; H 2.048 0.139 3.545; H 0.788 1.148 4.252; H 2.191 0.697 5.219; H -0.773 0.101 6.059; H 0.685 -0.270 6.994; H -0.468 -1.554 6.586; H 0.269 -2.254 3.435; C -2.157 -3.984 4.312; C -2.329 -3.470 2.884; C -3.698 -3.904 2.370; C -1.260 -4.090 1.979; N -2.295 -2.015 2.852; H -2.212 -5.074 4.336; H -2.945 -3.581 4.952; H -1.199 -3.676 4.728; H -4.490 -3.498 3.003; H -3.788 -4.991 2.363; H -3.856 -3.547 1.348; H -1.331 -5.180 1.978; H -1.383 -3.736 0.954; H -0.252 -3.825 2.303; H -3.023 -1.626 2.281; C -3.079 2.210 4.490; C -3.221 0.839 3.834; C -3.883 1.030 2.466; C -4.105 -0.037 4.718; N -1.884 0.273 3.720; H -4.051 2.693 4.601; H -2.445 2.863 3.883; H -2.628 2.114 5.480; H -3.262 1.665 1.833; H -4.023 0.080 1.949; H -4.864 1.499 2.567; H -5.098 0.406 4.826; H -3.660 -0.138 5.710; H -4.215 -1.036 4.297; H -1.164 0.963 3.832"}}, {"species": "B(NHtBu)3", "name": "tris(tert-butylamino)borane", "formula": "C12H30BN3", "spin": "singlet", "starts_relaxed": {"by the learned potential": 48, "by DFT, until clearly higher": 1}, "in_PBE0-D3(BJ)": {"bonds_to_the_centre": [{"ligand": "NHtBu", "count": 3, "distances_Å": {"B–N": 1.433}, "bond_order": 1.14, "relaxed_force_constant_N_per_m": 532, "ligand's_intrinsic_charge_e": -0.12}], "angles_degrees": {"N–B–N": [120]}, "centre's_charge_e": {"intrinsic": 0.37, "Bader": 2.26}, "dipole_moment_D": 0.01, "highest_filled_level_eV": -6.05, "orbital_gap_eV": 5.78, "zero_point_energy_kJ_per_mol": 1106.8, "entropy_at_298_K_J_per_mol_K": 606, "strongest_harmonic_infrared_bands_[cm⁻¹,km/mol]": [[1331, 280], [1416, 153], [1533, 765], [3041, 146], [3132, 162]], "atoms_Å": "B 0.000 0.000 0.000; C 2.549 -1.697 -0.737; C 2.089 -0.479 -1.536; C 3.307 0.385 -1.847; C 1.467 -0.923 -2.863; N 1.171 0.338 -0.754; H 3.050 -1.377 0.179; H 1.707 -2.327 -0.451; H 3.248 -2.299 -1.322; H 3.787 0.716 -0.924; H 3.016 1.268 -2.423; H 4.041 -0.171 -2.433; H 0.611 -1.584 -2.716; H 2.195 -1.465 -3.472; H 1.122 -0.055 -3.427; H 1.427 1.308 -0.759; C 1.430 1.763 2.185; C 0.057 2.095 1.600; C 0.166 3.282 0.638; C -0.873 2.493 2.742; N -0.529 0.927 0.956; H 1.339 0.960 2.918; H 2.121 1.430 1.411; H 1.859 2.638 2.678; H -0.810 3.508 0.207; H 0.853 3.081 -0.186; H 0.532 4.171 1.157; H -0.489 3.366 3.272; H -1.867 2.741 2.361; H -0.971 1.674 3.459; H -1.473 0.764 1.252; C -1.725 -3.394 -0.013; C -1.634 -1.988 0.573; C -3.024 -1.348 0.495; C -1.186 -2.097 2.029; N -0.655 -1.255 -0.219; H -0.753 -3.891 0.033; H -2.047 -3.357 -1.057; H -2.445 -4.001 0.539; H -3.761 -1.954 1.027; H -3.042 -0.351 0.937; H -3.337 -1.255 -0.546; H -0.225 -2.611 2.087; H -1.064 -1.113 2.482; H -1.917 -2.659 2.615; H -0.412 -1.738 -1.063"}}], "notes_on_the_results": {"doubts": ["By the learned potential, [B(NHtBu)3]2 has a rearranged form, with 2 C–H bonds broken and 2 C–N bonds broken and 2 C–N bonds formed and 2 C–H bonds formed, that is about 10 kJ/mol lower. The values are for the intact form."], "remarks": ["The lowest dimer found is a loose pair, with no bonded bridge."]}, "run_times": ["search over shapes, conformers and spins, with the learned potential OrbMol-v2, 2 runs (46 to 92 atoms): 504 to 2,974 s each on 4 vCPUs (AMD EPYC).", "PBE0-D3(BJ) relaxations and vibrations, in the DFT code (92 atoms): 76 s on one H200.", "single points in four functionals, with PBE0's charges and bond orders, in the DFT code (92 atoms): 63 s on one H200.", "PBE0-D3(BJ) relaxations and vibrations, in the DFT code (46 atoms): 371 s on 16 vCPUs (AMD EPYC).", "single points in four functionals, with PBE0's charges and bond orders, in the DFT code (46 atoms): 345 s on 16 vCPUs (AMD EPYC)."]}